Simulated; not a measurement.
{"formula": "Y3Cu", "space_group": "P4/mmm", "property": "magnetic ground state among collinear orders", "method": {"name": "r²SCAN", "program": "dft", "known_error": "On metals with no moment on V to Ni or in an f shell in our tests, it told rightly whether a magnet has a net moment or is an antiferromagnet in 4 of 7, gave moments to 7 of 18 that have no magnetic order, and made weak magnets' moments several times too large. Its competing phases and elements may have used any of our builds. Put on one zero, their energies agreed within 0.13 meV per atom in nine of ten, but about one magnetic run in fifty ended in another state."}, "notes": ["The moments are spins alone, and a site's is that within a sphere whose radius is about 0.4 of its atom's shortest bond.", "A label such as Y1 counts that element's sites, in the structure's order.", "r²SCAN can give a metal moments that are too large, or that the real one lacks, and can choose the wrong order."], "caution": "Some of these results are doubtful; see the notes after them.", "values": {"magnetic_order": "antiferromagnetic", "kind_of_order_is_decided_in_this_method": true, "net_moment_μB_per_formula_unit": 0.0, "site_moments_μB": {"Y1": [0.37, -0.37], "Y2": [0.09, -0.09]}, "list_of_orders": [{"order": "spins opposed in none of the Y1–Y1 pairs at 3.54 Å and half at 8.74 Å (0.5 μB on Y)", "energy_meV_per_magnetic_atom": -1.9}, {"order": "spins opposed in none of the Y1–Y1 pairs at 3.54 Å and all at 8.74 Å (0.5 μB on Y)", "energy_meV_per_magnetic_atom": -1.8}, {"order": "the ground state's order (spins opposed in half of the Y1–Y1 pairs at 3.54 Å and all at 8.74 Å)", "energy_meV_per_magnetic_atom": -1.2}, {"order": "parallel spins (0.6 μB on Y)", "energy_meV_per_magnetic_atom": 0}]}, "structure": {"cell": {"a": 3.501, "c": 8.918}, "sites": [["Y", "1a", 0, 0, 0], ["Y", "2h", 0.5, 0.5, 0.3097], ["Cu", "1b", 0, 0, 0.5]], "relaxed_in": "r²SCAN", "starting_structure": "a calculated one from the Alexandria database"}, "ground_state": {"method": "r²SCAN", "program": "dft", "energy_above_hull_meV_per_atom": 59}, "notes_on_the_results": {"notes": ["By their coarse meshes of k-points, the list's energies can be several meV off.", "Another structure of this formula, one from Alexandria in space group Pnma, lies 47 meV per atom below the crystal.", "Spins are opposed in half of the Y1–Y1 pairs at 3.50 Å and in half at 4.95 Å. The spins form (112) layers 2.2 Å apart, two up and two down.", "This is the lowest state found from ten collinear starts. The list's distances and energies, per magnetic atom, are from rougher runs with fewer k-points, on the structure relaxed from parallel spins. With the two compared states relaxed and with the full k-points, this state lies 20 meV per magnetic atom below parallel spins. The order that is lowest in the list has no final run to set against this one, so the pattern of the opposed spins is in doubt. The list leaves out the state without moments, which lies at +46. The atoms that count as magnetic here are 1/3 of the Y.", "In its magnetic order, a distortion strains the crystal by up to 0.6% and shifts atoms by up to 0.05 Å, which is averaged out in the structure that is given."]}}